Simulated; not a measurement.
{"formula": "Y4Rh3Bi8", "space_group": "P-4m2", "property": "relaxed structure and formation energy", "method": {"name": "r²SCAN+rVV10", "program": "dft", "known_error": "On compounds with a large volume per atom in our tests, it missed measured formation enthalpies by 0.06 eV per atom and volumes by 1.7% on average. Its competing phases and elements may have used any of our builds. Put on one zero, their energies agreed within 0.13 meV per atom in nine of ten, but about one magnetic run in fifty ended in another state."}, "notes": ["A learned potential took the relaxation's first steps, and DFT finished it. No distortion of lower symmetry was looked for, except any that an order of spins or orbitals brings, so the crystal may be unstable against one.", "The values with spin–orbit coupling rest on a further run, with no atom moved and the spins started along c. All the others leave it out. In our tests on four compounds of Pb, formation energies lay 0.12 eV per atom below measured enthalpies on average without the coupling, and 0.03 below with it.", "The hull is built from a list of measured and predicted phases of these elements, in the same method. Most of those were relaxed by a learned potential and then loosely by DFT, which in a few left the potential's cell as it was.", "In our tests the cohesive energies of 22 transition metals missed by 0.4 eV per atom on average, and a compound carries its elements' errors in proportion.", "Without spin–orbit coupling, which lowers free atoms of Tl, Pb, Bi and Po, the cohesive energy is too high.", "The states at the Fermi level are averaged over about 0.1 eV.", "A label such as Y1 counts that element's sites, in the structure's order.", "The formation energy is relative to hcp Y (ferromagnetic in r²SCAN+rVV10, unlike the real metal; the moments lower that metal by about 40 meV per Y atom), fcc Rh and rhombohedral Bi.", "Our list of phases has no other structure of this formula, so none was compared.", "The magnetic orders were compared without spin–orbit coupling, which is strong on Rh, and can change which is lowest."], "caution": "Some of these results are doubtful; see the notes after them.", "values": {"formation_energy_eV_per_atom": -0.644, "energy_above_hull_meV_per_atom": 76, "cohesive_energy_eV_per_atom": 4.32, "band_gap_eV": 0.0, "states_at_fermi_level_per_eV_per_atom": 0.61, "unenhanced_sommerfeld_coefficient_mJ_per_K2_per_mol_of_atoms": 1.43, "density_g_per_cm3": 10.01, "volume_Å3_per_atom": 25.83, "magnetic_order": "ferromagnetic", "kind_of_order_is_decided_in_this_method": false, "net_moment_μB_per_formula_unit": 0.82, "formation_energy_with_spin_orbit_eV_per_atom": -0.613, "band_gap_with_spin_orbit_eV": 0.0, "states_at_fermi_level_with_spin_orbit_per_eV_per_atom": 0.59, "dimensions_of_bonding": 3, "is_polar": false, "nearest_neighbours_Å": {"Rh–Bi": 2.66, "Y–Rh": 3.09, "Bi–Bi": 3.21}, "neighbours": {"Y1": "4 Rh at 3.13 Å and 8 Bi (4 at 3.27, 2 at 3.43 and 2 at 3.44 Å) [1 more Bi at 3.70 Å]", "Y2": "2 Rh at 3.09 Å and 9 Bi at 3.29 to 3.47 Å", "Rh1 and Rh2": "4 Bi at 2.75 Å, 4 Y at 3.13 Å and 4 Rh at 3.21 Å", "Rh3": "4 Bi at 2.66 Å and 4 Y at 3.09 Å", "Bi1 and Bi2": "4 Bi at 3.21 Å and 4 Y at 3.42 to 3.44 Å", "Bi3": "2 Rh at 2.66 Å (118° apart) and 5 Y (4 at 3.29 and 1 at 3.47 Å)", "Bi4": "4 Rh at 2.75 Å and 4 Y at 3.27 Å [1 more Y at 3.70 Å]"}, "lowest_mixture_of_other_formulas": [{"formula": "RhBi2", "space_group": "P2_1/c", "share_of_atoms": 0.4, "formation_energy_eV_per_atom": -0.232, "structure_is_from": "the Materials Project"}, {"formula": "YBi", "space_group": "Fm-3m", "share_of_atoms": 0.4, "formation_energy_eV_per_atom": -1.141, "structure_is_from": "the Materials Project"}, {"formula": "YRhBi", "space_group": "F-43m", "share_of_atoms": 0.2, "formation_energy_eV_per_atom": -0.853, "structure_is_from": "our own calculations"}], "energy_above_that_mixture_meV_per_atom": 76}, "structure": {"cell": {"a": 4.546, "c": 18.744}, "sites": [["Y", "2g", 0, 0.5, 0.1147], ["Y", "2g", 0, 0.5, 0.6115], ["Rh", "1a", 0, 0, 0], ["Rh", "1b", 0.5, 0.5, 0], ["Rh", "1c", 0.5, 0.5, 0.5], ["Bi", "2e", 0, 0, 0.2521], ["Bi", "2f", 0.5, 0.5, 0.2518], ["Bi", "2g", 0, 0.5, 0.4264], ["Bi", "2g", 0, 0.5, 0.9171]], "relaxed_in": "r²SCAN+rVV10", "before_relaxation": {"source": "a calculated one from the Alexandria database", "space_group": "P-4m2", "cell": {"a": 4.61, "c": 18.775}, "sites": [["Y", "2g", 0, 0.5, 0.1122], ["Y", "2g", 0, 0.5, 0.6089], ["Rh", "1a", 0, 0, 0], ["Rh", "1b", 0.5, 0.5, 0], ["Rh", "1c", 0.5, 0.5, 0.5], ["Bi", "2e", 0, 0, 0.2527], ["Bi", "2f", 0.5, 0.5, 0.2516], ["Bi", "2g", 0, 0.5, 0.424], ["Bi", "2g", 0, 0.5, 0.9152]]}}, "notes_on_the_results": {"notes": ["The magnetic order is undecided, since the lowest states are too close to rank with confidence. DFT often gives a metal weak moments that the real one lacks, so this one's may not be real."]}, "run_times": {"relaxation_and_ground_state": ["The learned potential PET-MAD, first guess at the structure, which DFT may not use (15 atoms): 9 s on 4 vCPUs (AMD EPYC).", "r²SCAN+rVV10 single point, 2 runs (15 atoms): 26 s (98 k-points, light settings) and 42 s (32 k-points, spin-polarised) on 4 vCPUs (Intel Xeon).", "r²SCAN+rVV10 single point, 11 runs (spin-polarised): from 10 s (15 atoms, 98 k-points, light settings) to 3.0 min (60 atoms, 36 k-points, light settings) on 16 vCPUs, summing to 11 min.", "r²SCAN+rVV10 relaxation, 3 runs (spin-polarised): from 43 s (15 atoms, 98 k-points, 5 steps) to 2.7 min (30 atoms, 128 k-points, 4 steps) on 16 vCPUs (Intel Xeon), summing to 4.7 min.", "r²SCAN+rVV10 single point, 3 runs (spin-polarised, light settings): from 89 s (15 atoms, 98 k-points) to 3.4 min (30 atoms, 64 k-points) on 16 vCPUs (Intel Xeon), summing to 7.8 min.", "r²SCAN+rVV10 single point with band energies (15 atoms, 256 k-points, bands at 85 k-points, spin-polarised): 78 s on 16 vCPUs (Intel Xeon).", "r²SCAN+rVV10 single point with density of states (15 atoms, 50 k-points, 400-point k-mesh for the density of states, spin-polarised): 22 s on 16 vCPUs (Intel Xeon).", "r²SCAN+rVV10+SOC single point with density of states (15 atoms, 50 k-points, 400-point k-mesh for the density of states): 38 s on 16 vCPUs (AMD EPYC).", "Together these used 7.0 vCPU-hours."]}}